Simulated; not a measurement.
{"formula": "Ra2ZnReO6", "space_group": "Fm-3m", "property": "relaxed structure and formation energy", "method": {"name": "r²SCAN", "program": "dft", "known_error": "On oxides and halides in our tests, it missed measured formation enthalpies by 0.07 eV per atom and volumes by 1% on average."}, "notes": ["A learned potential took the relaxation's first steps, and DFT finished it. No distortion of lower symmetry was looked for, except any that an order of spins or orbitals brings, so the crystal may be unstable against one.", "The values with spin–orbit coupling rest on a further run, with no atom moved and the spins started along c. All the others leave it out.", "The hull is built from a list of measured and predicted phases of these elements, in the same method. Most of those were relaxed by a learned potential and then loosely by DFT, which in a few left the potential's cell as it was.", "In our tests the cohesive energies of 22 transition metals missed by 0.4 eV per atom on average, and a compound carries its elements' errors in proportion.", "The states at the Fermi level are averaged over about 0.1 eV.", "The formation energy is relative to bcc Ra, hcp Zn, hcp Re and O₂ molecules.", "Our list of phases has no other structure of this formula, so none was compared.", "Nearly all the compounds of Ra from which the hull is built are copies of like elements' compounds, so a missing competing phase is likelier than usual.", "Radium has no stable isotope, so this crystal is radioactive.", "Without a U, r²SCAN can turn an insulating oxide or halide with moments into a metal.", "The magnetic orders were compared without spin–orbit coupling, which is strong on Re, and can change which is lowest.", "r²SCAN can give a metal moments that are too large, or that the real one lacks, and can choose the wrong order."], "caution": "Some of these results are doubtful; see the notes after them.", "structure": {"cell": {"a": 8.221}, "sites": [["Ra", "8c", 0.25, 0.25, 0.25], ["Zn", "4a", 0, 0, 0], ["Re", "4b", 0.5, 0.5, 0.5], ["O", "24e", 0.2645, 0, 0]], "relaxed_in": "r²SCAN", "before_relaxation": {"source": "a guess, made by putting other elements into another crystal's structure, with its cell estimated from like compounds, by learned potentials and a fit to DFT's volumes", "space_group": "Fm-3m", "cell": {"a": 8.166}, "sites": [["Ra", "8c", 0.25, 0.25, 0.25], ["Zn", "4a", 0, 0, 0], ["Re", "4b", 0.5, 0.5, 0.5], ["O", "24e", 0.2609, 0, 0]]}}, "values": {"formation_energy_eV_per_atom": -2.302, "energy_above_hull_meV_per_atom": 23, "cohesive_energy_eV_per_atom": 5.2, "band_gap_eV": 0.0, "states_at_fermi_level_per_eV_per_atom": 0.39, "unenhanced_sommerfeld_coefficient_mJ_per_K2_per_mol_of_atoms": 0.92, "density_g_per_cm3": 9.56, "volume_Å3_per_atom": 13.89, "magnetic_order": "ferromagnetic", "kind_of_order_is_decided_in_this_method": true, "net_moment_μB_per_formula_unit": 1.0, "formation_energy_with_spin_orbit_eV_per_atom": -2.298, "band_gap_with_spin_orbit_eV": 0.0, "states_at_fermi_level_with_spin_orbit_per_eV_per_atom": 0.33, "dimensions_of_bonding": 3, "is_polar": false, "nearest_neighbours_Å": {"Re–O": 1.94, "Zn–O": 2.17, "Ra–O": 2.91}, "neighbours": {"Ra": "12 O at 2.91 Å [RaO₁₂ cuboctahedron]", "Zn": "6 O at 2.17 Å [ZnO₆ octahedron]", "Re": "6 O at 1.94 Å [ReO₆ octahedron]", "O": "1 Re at 1.94 Å, 1 Zn at 2.17 Å (Re–O–Zn 180°) and 4 Ra at 2.91 Å"}, "shortest_distances_of_other_pairs_Å": {"Ra–Zn": 3.56, "Ra–Re": 3.56}, "lowest_mixture_of_other_formulas": [{"formula": "Ra2ReO5", "space_group": "Pnma", "share_of_atoms": 0.8, "formation_energy_eV_per_atom": -2.497, "structure_is_by_analogy": true}, {"formula": "ZnO", "space_group": "P6_3mc", "share_of_atoms": 0.2, "formation_energy_eV_per_atom": -1.636, "structure_is_from": "the Materials Project"}], "energy_above_that_mixture_meV_per_atom": 23}, "notes_on_the_results": {"notes": ["Through its 12 O, Ra shares faces with 6 Ra, 4 Zn and 4 Re, and corners with 12 Ra. Through its 6 O, Zn shares faces with 8 Ra, and corners with 6 Re. Through its 6 O, Re shares faces with 8 Ra, and corners with 6 Zn.", "The relaxed crystal is itself among the listed phases, one built by analogy with a form of Ba₂ZnReO₆.", "The Re ions lie on a symmetry axis and, by a rough count from the net moment, may have their d level partly filled. Uniform strains that split it led to no clearly lower state, but no run started from a Jahn–Teller distortion that alternates from ion to ion. So r²SCAN could have missed a gap that needs such a distortion, or an order of the orbitals or charges."]}, "run_times": {"relaxation_and_ground_state": ["The learned potential PET-MAD, first guess at the structure, which DFT may not use (10 atoms): 13 s on 4 vCPUs (Intel Xeon).", "r²SCAN single point, 13 runs: from 7 s (10 atoms, 6×6×6 k-mesh, light settings) to 2.3 min (20 atoms, 108 k-points, spin-polarised, light settings) on 4 vCPUs (Intel Xeon), summing to 7.2 min.", "r²SCAN single point, 3 runs (spin-polarised): from 43 s (40 atoms, 64 k-points, light settings) to 3.3 min (40 atoms, 256 k-points) on 16 vCPUs (Intel Xeon), summing to 5.4 min.", "r²SCAN relaxation, 3 runs (spin-polarised): from 19 s (10 atoms, 7×7×7 k-mesh, 6 steps) to 2.6 min (40 atoms, 100 k-points, 5 steps) on 16 vCPUs (Intel Xeon), summing to 4.1 min.", "r²SCAN single point with band energies (10 atoms, 1,024 k-points, bands at 72 k-points, spin-polarised): 8 s on 16 vCPUs (AMD EPYC).", "r²SCAN single point with band energies, 2 runs (10 atoms, 1,024 k-points, spin-polarised): 51 s (bands at 11 k-points) and 63 s (bands at 14 k-points) on 4 vCPUs (Intel Xeon).", "r²SCAN single point with density of states (10 atoms, 5×5×5 k-mesh, 10×10×10 k-mesh for the density of states, spin-polarised): 24 s on 4 vCPUs (Intel Xeon).", "r²SCAN+SOC single point with density of states (10 atoms, 5×5×5 k-mesh, 10×10×10 k-mesh for the density of states): 1.7 min on 16 vCPUs (Intel Xeon).", "Together these used 3.7 vCPU-hours."]}}